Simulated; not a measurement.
{"formula": "PdZr3S6", "space_group": "R-3", "property": "band gap", "method": {"name": "HSE06, without phonons or spin–orbit coupling", "program": "dft", "known_error": "In our tests HSE06 closed several narrow gaps, of up to 0.3 eV, and an optical one of 0.75 eV. A zero can also be false where the real crystal has a lower symmetry."}, "notes": ["The calculation keeps the crystal's symmetry, so it could miss a gap that needs orbitals or charges to order, or atoms to pair."], "caution": "The crystal's structure or ground state is in some doubt; see the notes after the results.", "values": {"band_gap_eV": 0.0}, "structure": {"cell": {"a": 6.342, "c": 18.006}, "sites": [["Pd", "3a", 0, 0, 0], ["Zr", "3b", 0, 0, 0.5], ["Zr", "6c", 0, 0, 0.1724], ["S", "18f", 0.0022, 0.3387, 0.7515]], "relaxed_in": "r²SCAN", "starting_structure": "a calculated one from the Alexandria database"}, "ground_state": {"method": "r²SCAN", "program": "dft", "energy_above_hull_meV_per_atom": 28, "band_gap_eV": 0.0, "magnetic_order": "none"}, "notes_on_the_results": {"notes": ["The bands touch, cross or nearly do, so any gap is under 0.05 eV.", "The band edges aren't followed once the gap has closed, so how far the bands overlap or have crossed is unknown.", "The remaining notes are on the crystal's structure and ground state.", "The ground state's bands, in r²SCAN, touch or overlap only slightly, and that functional can close a real gap."]}, "run_times": {"this_property": ["HSE06 single point with band energies (10 atoms, 81 k-points, bands at 5 k-points): 24 s on 16 vCPUs (AMD EPYC).", "HSE06 single point (10 atoms, 81 k-points): 19 s on 16 vCPUs (AMD EPYC).", "Together these used 11 vCPU-minutes."]}}